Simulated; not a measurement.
{"formula": "Tl2TcBr2F4", "space_group": "C2/m", "property": "orbital make-up of the electronic states", "method": {"name": "r²SCAN+rVV10, with Löwdin's projections of the states", "program": "our DFT code", "known_error": "In our tests on 61 crystals, our DFT code and VASP agreed within 0.05 eV on a centre and 1 point on a share nine times in ten, but another choice of orbitals often changes a share by 10 to 60% of itself, and typically moves a centre by 0.1 eV, or by 0.3 for an early metal's d and 0.7 for a metal's p."}, "notes": ["Our DFT code projects the states on free atoms' orbitals, made orthogonal by Löwdin's method, and our own script averages over energy, so counts and shares are approximate.", "A shell's centre is the mean energy of the middle 80% of its filled states, over all its element's atoms, and its marks are the means around their 10% and 90% points. Its count includes its share of the bonds, so a formally empty shell has one too.", "What a shell has below the lowest energy that is counted, as in the 2s bands of N, O and F, is left out, so its count can be short.", "Energies are from the valence-band top, and states are counted down to −12 eV, or −17 for Tl 6s. A shell may have gaps between its marks, so its centre is a mean and needn't be a level. Weight in a distant band can pull a mark far out, and the centre too.", "The shares of the highest filled and the lowest empty state are means over any states that are degenerate with them. Those within 0.3 eV can differ, since a flatter band nearby can outweigh that state.", "The rest of the states lies in shells that aren't named, such as most elements' outer s, or in no orbital, as between the atoms. Most metals' empty p shells aren't projected on, so their neighbours' counts and shares take in part of that weight.", "These states are calculated without spin–orbit coupling, which would split Br 4p and Tl 6p.", "The remaining notes are on the crystal's structure and ground state.", "Without a U, the gap in r²SCAN+rVV10 of a compound with moments on an open d shell can be several times too narrow.", "r²SCAN+rVV10 can choose the wrong magnetic order, or give one to a crystal that really has none."], "structure": {"cell": {"a": 11.859, "b": 6.354, "c": 5.029, "beta": 92.55}, "sites": [["Tl", "4i", 0.373, 0, 0.3052], ["Tc", "2a", 0, 0, 0], ["Br", "4i", 0.1892, 0, 0.7882], ["F", "8j", 0.0551, 0.2252, 0.2326]], "relaxed_in": "r²SCAN+rVV10", "starting_structure": "a calculated one from the Alexandria database"}, "values": {"filled_shells": {"Tl 6s": {"electrons_per_atom": 1.9, "centre_eV": -3.12, "lower_mark_eV": -5.6, "upper_mark_eV": -0.7}, "Tl 6p": {"electrons_per_atom": 0.5, "centre_eV": -3.23, "lower_mark_eV": -5.6, "upper_mark_eV": -1.0}, "Tc 4d": {"electrons_per_atom": 4.8, "centre_eV": -3.18, "lower_mark_eV": -6.0, "upper_mark_eV": -0.1}, "Br 4p": {"electrons_per_atom": 5.3, "centre_eV": -2.14, "lower_mark_eV": -4.4, "upper_mark_eV": -0.7}, "F 2p": {"electrons_per_atom": 5.5, "centre_eV": -4.11, "lower_mark_eV": -5.9, "upper_mark_eV": -2.3}}, "shares_within_0.3_eV_of_the_valence_band_top_percent": {"Tc 4d": 49, "F 2p": 25, "Br 4p": 17, "Tl 6s": 7, "Tl 6p": 1, "the rest": 1}, "shares_within_0.3_eV_of_the_conduction_band_bottom_percent": {"Tc 4d": 78, "F 2p": 11, "Br 4p": 6, "Tl 6p": 3, "the rest": 1}, "shares_of_the_highest_filled_state_percent": {"Br 4p": 40, "Tc 4d": 29, "Tl 6s": 18, "F 2p": 12, "Tl 6p": 1, "the rest": 1}, "shares_of_the_lowest_empty_state_percent": {"Tc 4d": 60, "Tl 6p": 17, "Br 4p": 10, "F 2p": 6, "Tl 6s": 1, "the rest": 7}}, "ground_state": {"method": "r²SCAN+rVV10", "program": "our DFT code", "energy_above_hull_meV_per_atom": 46, "magnetic_order": "antiferromagnetic"}, "run_times": {"this_property": ["Our DFT code, r²SCAN+rVV10 single point with density of states (18 atoms, 5×5×5 k-mesh, 11×11×11 k-mesh for the density of states, spin-polarised): 1.8 min on 16 vCPUs (Intel Xeon)."]}}